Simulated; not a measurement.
{"formula": "Sc0.969Al0.031N", "space_group": "Fm-3m", "property": "random alloy", "of": {"alloy": "Sc1-xAlxN", "x": 0.031}, "method": {"name": "r²SCAN on a special quasirandom cell of 130 atoms, at 0 K and without the entropy of mixing; the gap is HSE06's without spin–orbit coupling, self-consistent on one k-point, plus what a dense mesh adds in the end members, and with degenerate band edges averaged", "program": "The DFT code, and icet 4.0 for the arrangement"}, "notes": ["In our tests two codes' mixing energies differed by up to 1.3 meV per atom, which here would be 0.09 eV in the interaction parameter.", "The cell holds only 2 Al atoms, so it is a rough stand-in for a random alloy, above all for the bowing.", "The distances are means over each shared site's 6 nearest atoms.", "The formation energy is relative to hcp Sc (ferromagnetic in r²SCAN, unlike the real metal; the moments lower it by about 40 meV per atom), fcc Al and N₂ molecules.", "Our list of phases has no other structure of this formula, so none was compared."], "structure": {"cell": {"a": 4.487}, "sites": [[{"Sc": 0.969, "Al": 0.031}, "4a", 0, 0, 0], ["N", "4b", 0.5, 0.5, 0.5]], "relaxed_in": "r²SCAN", "starting_structure": "one between the relaxed ScN and AlN, both begun in the structure of ScN, which is a measured one from the Crystallography Open Database"}, "values": {"band_gap_eV": 0.97, "band_gap_with_spin_orbit_eV": 0.96, "gap_type": "indirect", "valence_top_at": "Γ", "conduction_bottom_at": "X", "least_direct_gap_at_the_points_calculated_eV": 2.09, "bowing_at_this_x_eV": 3.45, "end_members_gaps_in_this_structure_eV": {"ScN": 0.92, "AlN": 6.08}, "mixing_energy_meV_per_atom": 15.0, "interaction_parameter_eV_per_shared_site": 1.006, "formation_energy_eV_per_atom": -2.143, "density_g_per_cm3": 4.3, "volume_Å3_per_atom": 11.29, "volume_above_vegards_law_percent": 0.2, "mean_nearest_neighbour_distances_Å": {"Sc–N": 2.25, "Al–N": 2.18}}, "ground_state": {"method": "r²SCAN", "program": "dft", "energy_above_hull_meV_per_atom": 20}, "notes_on_the_results": {"notes": ["Among measured and predicted phases the hull is of ScN (Fm-3m) and AlN (P6_3mc), and lies 5 meV per atom below the end members in this structure, from which the mixing energy is taken.", "The structure is the supercell's average, in ScN's symmetry, and the atoms lie up to 0.07 Å from its sites. A learned potential took the relaxation's first steps, and DFT finished it."], "on_the_method": {"known_error": "In our tests on 27 semiconductors to which it gave under 1 eV, HSE06 missed the measured gap by 0.2 eV on average."}}, "run_times": {"this_property": ["r²SCAN single point, 10 runs (2 atoms): from 2 s (7×7×7 k-mesh, spin-polarised) to 6 s (520 k-points) on 4 vCPUs (AMD EPYC), summing to 30 s.", "r²SCAN relaxation, 4 runs (2 atoms): from 2 s (9×9×9 k-mesh, 4 steps) to 6 s (8×8×8 k-mesh, 7 steps) on 4 vCPUs (AMD EPYC), summing to 16 s.", "r²SCAN relaxation (130 atoms, 2×2×2 k-mesh, 4 steps): 85 s on 16 vCPUs (AMD EPYC).", "r²SCAN single point with band energies, 6 runs (2 atoms): from 2 s (10×10×10 k-mesh, bands at 12 k-points) to 5 s (65 k-points, bands at 2 k-points) on 4 vCPUs (AMD EPYC), summing to 22 s.", "r²SCAN single point with band energies (130 atoms, 1 k-point, bands at 4 k-points): 30 s on 16 vCPUs (AMD EPYC).", "The learned potential PET-MAD, first guess at the structure, which DFT may not use (2 atoms): 17 s on 4 vCPUs (AMD EPYC).", "The learned potential PET-MAD, relaxations of the shaken end members, with the choice of their supercell (130 atoms): 34 s on 4 vCPUs (Intel Xeon).", "HSE06 single point with band energies, 4 runs (2 atoms, bands at 2 k-points): from 5 s (65 k-points) to 10 s (9×9×9 k-mesh) on 16 vCPUs (AMD EPYC), summing to 26 s.", "icet and the learned potential PET-MAD, search for a special quasirandom structure, and its relaxation to start DFT from (130 atoms): 26 s on 4 vCPUs (Intel Xeon).", "r²SCAN+SOC single point with band energies, 2 runs (2 atoms, 65 k-points, bands at 2 k-points): 4 to 6 s each on 4 vCPUs (AMD EPYC).", "HSE06 single point with unfolded bands (130 atoms, 1 k-point, bands at 2 k-points): 23 min on 16 vCPUs (AMD EPYC).", "Together these used 6.9 vCPU-hours.", "Its runs, timed or not, include those on its pure end members."]}}